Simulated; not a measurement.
{"formula": "Ag2CuPdCl6", "space_group": "P1", "property": "magnetic ordering temperature, exchange couplings and magnons", "method": {"name": "r²SCAN+U+rVV10 (U = 3 eV on Cu) fit to collinear orders' energies, with a classical Monte Carlo", "program": "The DFT code and UppASD 6.0.2", "known_error": "Our tests had too few crystals with such spins to give its error."}, "notes": ["These values belong to the calculated collinear order, which may well not be the real one, and another order would have others.", "The couplings are from the energies of collinear orders, with the relaxed crystal held. 20 runs were made, in cells of up to 40 atoms. The k-meshes have 24 to 60 points.", "The magnons are from linear spin-wave theory without anisotropy.", "Without a U, this fit gave KCuF₃ five times its measured temperature, so with spins on Cu its temperatures may be far too high.", "The Curie–Weiss temperature is much rougher than an ordering temperature, and can have the wrong sign where couplings compete.", "A coupling's neighbours are the number of such pairs that an atom of its first site has, on average.", "With the same couplings, quantum spins S would have mean-field and Curie–Weiss temperatures (S + 1)/S times as large as these classical ones.", "With a U the couplings and magnons may still be too strong. Classical spins order too low, which can hide that in the temperature.", "The remaining notes are on the crystal's structure and ground state.", "In our tests on five chlorides and bromides, the gap in r²SCAN with a U was up to 1.5 eV too narrow.", "r²SCAN+U+rVV10 can choose the wrong magnetic order, or give one to a crystal that really has none.", "Where Cu is beyond divalent, the gap and the moments can be false: r²SCAN with a U gave both to LaCuO₃, whose films are paramagnetic metals (Wang et al., arXiv:2504.07369, 2025)."], "caution": "The crystal's structure or ground state is in some doubt; see the notes after the results.", "values": {"neel_temperature_K": 5.9, "mean_field_temperature_K": 8.3, "curie_weiss_temperature_K": 5.7, "model_keeps_the_order": true, "magnon_bandwidth_meV": 6.4, "fastest_magnon_speed_km_per_s": 1.6, "slowest_magnon_speed_km_per_s": 0.51, "mean_spins_with_what_they_induce_μB": {"Cu": 1.0}, "chief_couplings": [{"pair": "Cu–Cu", "distance_Å": 6.27, "neighbours": 2, "spins": "opposed", "J_meV": -0.03}, {"pair": "Cu–Cu", "distance_Å": 6.41, "neighbours": 2, "spins": "parallel", "J_meV": 0.22}, {"pair": "Cu–Cu", "distance_Å": 6.45, "neighbours": 2, "spins": "opposed", "J_meV": -0.08}, {"pair": "Cu–Cu", "distance_Å": 6.87, "neighbours": 2, "spins": "opposed", "J_meV": -0.11}, {"pair": "Cu–Cu", "distance_Å": 7.4, "neighbours": 2, "spins": "parallel", "J_meV": 0.21}, {"pair": "Cu–Cu", "distance_Å": 8.07, "neighbours": 2, "spins": "parallel", "J_meV": 0.47}, {"pair": "Cu–Cu", "distance_Å": 8.96, "neighbours": 2, "spins": "opposed", "J_meV": 0.04}]}, "structure": {"cell": {"a": 6.271, "b": 6.413, "c": 6.87, "alpha": 84.75, "beta": 68.36, "gamma": 61.1}, "sites": [["Ag", "1a", 0, 0, 0], ["Ag", "1a", 0.4232, 0.4123, 0.5058], ["Cu", "1a", 0.7971, 0.7305, 0.5386], ["Pd", "1a", 0.2977, 0.2211, 0.0508], ["Cl", "1a", 0.043, 0.389, 0.8472], ["Cl", "1a", 0.1489, 0.755, 0.3207], ["Cl", "1a", 0.4478, 0.6934, 0.7444], ["Cl", "1a", 0.5479, 0.0517, 0.2586], ["Cl", "1a", 0.6877, 0.0545, 0.7559], ["Cl", "1a", 0.9175, 0.3832, 0.3462]], "relaxed_in": "r²SCAN+U+rVV10 (U = 3 eV on Cu)", "starting_structure": "a calculated one from the Alexandria database"}, "ground_state": {"method": "r²SCAN+U+rVV10", "program": "dft", "energy_above_hull_meV_per_atom": 47, "magnetic_order": "antiferromagnetic", "kind_of_order_is_decided_in_this_method": false}, "notes_on_the_results": {"notes": ["They are fitted to E = −Σ J e·e over pairs of unit vectors, so a positive J favours parallel spins. There are 7 couplings, out to 9.0 Å, which take in those of longer bonds. The fit misses the energies by 0.01 meV per spin, where those energies span 1.6 meV per spin.", "All of one atom's couplings add up to: Cu +2.15 meV. In such a sum each counts as positive where it favours this order. In the model, parallel spins lie 0.34 meV per spin above this order, with the structure held.", "In the model this order is stable against every small turn, so no spiral, canting or other order lies lower.", "The remaining notes are on the crystal's structure and ground state.", "The crystal's relaxation moved far from the starting structure.", "The magnetic order is undecided, since the lowest states are too close to rank with confidence.", "The gap depends on the order: in r²SCAN+U+rVV10 and on the same k-points, another state, with a net moment of 1.0 μB per formula unit, has a gap that is 0.07 eV narrower."]}, "run_times": {"this_property": ["r²SCAN+U+rVV10 single point, 20 runs (spin-polarised): from 15 s (20 atoms, 48 k-points) to 67 s (20 atoms, 60 k-points) on 16 vCPUs, summing to 12 min.", "UppASD, classical Heisenberg Monte Carlo temperature scan with the model's ground state and spin waves (2 spins and 14 couplings per cell, supercells of some thousands of spins): 25 s on 16 vCPUs (AMD EPYC).", "Together these used 3.2 vCPU-hours."]}}